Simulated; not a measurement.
{"film": "amorphous Ga–Zn oxide (Ga:Zn = 1:2)", "defect": "one H in an oxygen vacancy", "method": "Plane-wave PAW DFT in VASP 6.6.1, with the potentials In_d, Ga_d_GW, Zn, O and H, at 450 eV, in a periodic amorphous cell of about 72 metal atoms, made self-consistent at the one k-point (¼, ¼, ¼). Each run begins with a rough one in PBEsol, which in a charged cell gives a BRMIX warning, as it starts from neutral atoms. Every run is a single point at a structure that r²SCAN relaxed in our DFT code, in a cell that a learned potential had quenched. A defect's structure is a minimum from a search about one site. It needn't be the lowest there, nor its charge the stable one. The cell has one defect for about 100 O, and a uniform background cancels any charge. Its O are matched to the perfect film's by the least movement, which also names any vacant site, and a distance from the defect is from the nearest of that site and its H. r²SCAN and LAK are meta-GGAs, and HSE06 is a screened hybrid. A shift is a core electron's binding energy, as XPS sees it, less its element's mean in the perfect cell. An initial-state shift has no hole, and is that of the depth of r²SCAN's 1s level, for the metals too. A shift with the hole comes from the cost in total energy of taking an electron from one atom's O 1s, In 3d, Ga 2p or Zn 2p shell and out of the cell, while the valence electrons relax, without spin, and the atoms and the other core electrons are held. That cost less the 1s level's depth is set against its mean over eight O, or two atoms of that metal, drawn at random from the perfect cell, and the difference is added to the initial-state shift. A defect's cell is aligned with the perfect one on the levels of the half of the atoms that lie furthest from the defect. The atoms described are any hydroxyl's O, the nearest metal to any H on metal and, where electrons are trapped, the nearby metal or pair of metals whose spheres gain most s electrons in r²SCAN. Beside an H, those must also match the metals that hold the electrons in our DFT code. If that leaves no O or no metal, the most changed one is added, which is that within 4 Å whose 1s level the defect moves most, up or down. In, Ga and Zn count as bonded to O within 2.65, 2.35 and 2.5 Å, and to H within 2.45, 2.2 and 2.25, and H to O within 1.3.", "film's_making": "The film is modelled by 7 cubic, periodic and stoichiometric cells of 156 atoms, with no surface and no hydrogen of their own. A learned potential cooled each from a melt, at 30 K/ps from 1,900 to 700 K, at no pressure. Most compositions were cooled more slowly, but those like this one then tend to crystallise. 1 more of this film's cells was dropped for beginning to crystallise. r²SCAN relaxed the cells to zero pressure, though a cube keeps a shear stress of about 1 GPa, and aged them: it put a vacancy (neutral, and +2) or a proton at each O, or a hydride beside each metal atom, relaxed, undid that and relaxed again, and kept any form that was over 0.04 eV lower with no O–O or metal–metal bond. A wider search can still find lower ones. A sputtered or ALD film isn't made so, and its structure may differ.", "known_errors": "An initial-state shift can have the wrong sign beside a defect: in our first 450 or so defects, r²SCAN's hole added 0.4 to 1.0 eV at a hydroxyl, and took 0.3 to 1.0 eV from a metal with trapped electrons, 0.2 ± 0.1 from a hydride's metal and 0.1 ± 0.2 from an O beside a vacancy. Beside a charged defect that was alone, with no free carriers, the shifts would be roughly 0.2 eV higher for each positive charge and lower for each negative one, which can be 100% of them, and that isn't added. The few drawn atoms leave the zero of the shifts with a hole unsure by about 0.04 eV, or 8% of a shift of 0.5 eV. In five defects' cells, a cutoff of 600 eV or four k-points moved r²SCAN's shifts by at most 0.01 eV, or 2% of their mean size. Between gases, such shifts were within about 5% of those of PySCF with all electrons, though each metal had only two or three gases. No larger cell was tried, and no second code has repeated a film.", "lab_check": "Against hydroxyls' measured O 1s shifts in eight crystalline hydroxides and oxyhydroxides, r²SCAN's were 14% (0.16 eV) off on average, mostly too small, which passes our bar of 25%. LAK's and HSE06's were 12% off. In amorphous InGaZnO₄, ZnGa₂O₄ and ZnAl₂O₄, seven separations of O 1s from a metal's line, less the same in that metal's own oxide, were 92% (0.23 eV) off in r²SCAN, which misses that bar, though the sources themselves scatter by 0.1 to 0.3 eV. The shifts of metal–metal bonds in GaSe and InSe had the right sign and were 33% too small, but are too few for a test. No shift at a vacancy or a hydride was checked.", "series": "XPS shifts: single H atoms in oxygen vacancies in amorphous Ga–Zn oxide (Ga:Zn = 1:2)", "cell": {"name": "cell 7, site 122", "atoms_with_no_defect": "Ga24 Zn48 O84", "side_Å": 12.62, "film's_density_g/cm³": 5.14}, "charge": "+1", "hydrogen_is": "H on metal", "metals_about_the_vacant_site_in_the_perfect_film": "Ga3", "atoms_within_4_Å_of_the_defect_or_described_below,_by_their_numbers_in_this_cell,_xyz_in_Å": "the vacant site: -1.80 -1.00 0.48; H 155: 0.00 0.00 0.00; O 141: -2.50 -1.27 -0.47; Ga 18: -0.78 -0.90 -1.10; Zn 59: -0.77 1.50 0.39; Ga 20: -3.57 0.18 -0.01; Ga 11: -1.12 -0.83 2.82; Zn 43: -3.13 -3.09 -0.27; O 98: -1.29 0.97 2.19; O 109: -0.13 -2.20 2.25; O 150: 0.41 -2.25 -1.48; O 87: -2.49 1.59 -0.45; O 147: -0.67 -0.20 -2.79; O 140: 0.34 2.88 -0.31; O 111: 1.60 1.67 2.14; O 94: -2.78 -0.98 3.51; O 110: -4.41 0.55 1.58; Zn 47: 2.89 0.37 1.44; O 90: 3.39 0.30 -0.44; O 78: -4.53 -3.01 1.08; Zn 54: -3.24 0.83 3.12; O 82: -2.01 -4.48 1.10; Zn 32: 0.80 -1.37 -3.34; Zn 24: -0.27 -4.08 1.85; Ga 21: 0.08 1.92 3.17; Ga 15: 0.62 3.01 -2.10; O 129: -4.94 0.39 -1.26; O 128: 2.77 -1.37 2.32; Ga 13: 1.48 -3.58 -0.93; O 105: -2.46 -4.35 -1.57", "about_this_form": ["The perfect film here is a lower form of the cell, to which the search for this defect led, though the drawn atoms are the first form's."], "atoms": [{"line": "O 1s of atom 129", "is": "the most changed O within 4 Å", "neighbours_(and_how_many_O_each_metal_has)": "Zn at 1.82 Å (3 O), Ga at 1.87 Å (4 O), Zn at 1.97 Å (4 O)", "from_the_defect_Å": 3.85, "in_the_perfect_film": "Zn at 1.91 Å (4 O), Zn at 1.92 Å (4 O), Ga at 1.96 Å (5 O), Zn at 2.24 Å (4 O)", "moved_from_there_Å": 0.45, "initial-state_shift_in_r²SCAN_eV": 0.31, "of_which_the_change_from_the_perfect_film_eV": 0.59, "shift_with_the_hole_eV": {"r²SCAN": 0.37, "LAK": 0.37, "HSE06": 0.39}}, {"line": "Ga 2p of atom 18", "is": "the nearest metal to an H on metal", "neighbours": "O at 1.83, 1.84 and 1.87 Å; H at 1.62 Å; nearest metal Zn at 2.78 Å", "from_the_defect_Å": 1.62, "in_the_perfect_film": "O at 1.83, 1.86, 1.87 and 1.93 Å; nearest metal Ga at 2.82 Å", "moved_from_there_Å": 0.58, "initial-state_shift_in_r²SCAN_eV": 0.3, "of_which_the_change_from_the_perfect_film_eV": -0.05, "shift_with_the_hole_eV": {"r²SCAN": 0.19, "LAK": 0.18, "HSE06": 0.18}}], "other_atoms_within_4_Å": {"columns": "the atom (and its neighbours), its distance from the defect in Å, its initial-state shift in r²SCAN, and the change in that from the perfect film, in eV", "rows": ["O 141 (Ga2Zn, was Ga2Zn2) 1.22 0.58 0.39", "Zn 59 (3 O and 1 H, was 4 O) 1.73 0.39 0.57", "Ga 20 (4 O, was 5 O) 2.18 0.08 0.12", "Ga 11 (4 O) 2.44 -0.02 0.22", "Zn 43 (4 O, was 3 O) 2.59 0.16 -0.43", "O 98 (Ga2Zn2) 2.65 0.42 0.23", "O 109 (GaZn2) 2.71 -0.32 0.17", "O 150 (Ga2Zn) 2.72 -0.05 -0.15", "O 87 (GaZn2) 2.83 -0.23 0.47", "O 147 (GaZn2) 2.88 -0.39 0.01", "O 140 (GaZn3) 2.91 0.32 0.23", "O 111 (GaZn2) 3.15 -0.08 -0.03", "O 94 (GaZn2) 3.18 -0.34 0.25", "O 110 (GaZn3) 3.22 0.25 0.16", "Zn 47 (4 O) 3.25 -0.11 0.01", "O 90 (GaZn2) 3.43 -0.16 -0.04", "O 78 (GaZn2) 3.45 -0.31 -0.30", "Zn 54 (4 O) 3.51 0.35 0.04", "O 82 (GaZn3, was GaZn2) 3.54 -0.08 0.36", "Zn 32 (4 O, was 5 O) 3.69 -0.19 -0.07", "Zn 24 (4 O) 3.70 -0.19 0.15", "Ga 21 (5 O, was 4 O) 3.71 0.21 0.28", "Ga 15 (4 O) 3.72 0.07 0.02", "O 128 (Zn4) 3.87 0.05 0.01", "Ga 13 (4 O) 3.98 0.33 -0.17", "O 105 (GaZn2) 3.98 -0.48 -0.21"]}, "initial-state_shifts_in_r²SCAN_of_the_cell's_83_O": {"mean_change_from_the_perfect_film_of_the_16_within_4_Å_eV": 0.13, "greatest_eV": {"here": 0.79, "at_the_same_sites_in_the_perfect_film": 0.85}, "number_over_+0.8_eV": {"here": 0, "at_the_same_sites_in_the_perfect_film": 2}}, "rough_addition_to_the_shifts_beside_the_defect_if_it_were_alone,_with_no_background_or_free_carriers,_as_a_point_charge_in_the_film's_calculated_static_permittivity_eV": 0.25, "mean_seconds_for_one_hole_on_16_vCPUs,_with_the_last_two_starting_from_r²SCAN's_orbitals": {"the start in PBEsol": 217, "r²SCAN": 245, "LAK": 248, "HSE06": 2338}, "run_times": ["r²SCAN ground state, with core levels and field gradients, in VASP, 2 runs (156 atoms): 458 to 475 s each on 16 vCPUs (AMD EPYC).", "single points with a core hole in r²SCAN, then LAK, then HSE06, in VASP, 2 runs (156 atoms): 1,942 to 4,159 s each on 16 vCPUs (AMD EPYC).", "LAK ground state, with core levels and field gradients, in VASP (156 atoms): 498 s on 16 vCPUs (AMD EPYC).", "HSE06 ground state, with core levels and field gradients, in VASP (156 atoms): 3,093 s on 16 vCPUs (AMD EPYC)."]}